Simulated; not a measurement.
{"formula": "AmOS", "space_group": "Cmce", "property": "orbital make-up of the electronic states", "method": {"name": "r²SCAN, with Löwdin's projections of the states", "program": "our DFT code", "known_error": "In our tests on 61 crystals, our DFT code and VASP agreed within 0.05 eV on a centre and 1 point on a share nine times in ten, but another choice of orbitals often changes a share by 10 to 60% of itself, and typically moves a centre by 0.1 eV, or by 0.3 for an early metal's d and 0.7 for a metal's p."}, "notes": ["Our DFT code projects the states on free atoms' orbitals, made orthogonal by Löwdin's method, and our own script averages over energy, so counts and shares are approximate.", "A shell's centre is the mean energy of the middle 80% of its filled states, over all its element's atoms, and its marks are the means around their 10% and 90% points. Its count includes its share of the bonds, so a formally empty shell has one too.", "What a shell has below the lowest energy that is counted, as in the 2s bands of N, O and F, is left out, so its count can be short.", "Energies are from the valence-band top, and states are counted down to −12 eV. A shell may have gaps between its marks, so its centre is a mean and needn't be a level. Weight in a distant band can pull a mark far out, and the centre too.", "In reality the 5f states of Am are much changed by spin–orbit coupling and by correlation, which are left out, so their figures are only a rough guide.", "The shares of the highest filled and the lowest empty state are means over any states that are degenerate with them. Those within 0.3 eV can differ, since a flatter band nearby can outweigh that state.", "The rest of the states lies in shells that aren't named, such as most elements' outer s, or in no orbital, as between the atoms. Most metals' empty p shells aren't projected on, so their neighbours' counts and shares take in part of that weight.", "The d shell of Am is wide enough to take in part of the neighbours' states, so its weight in the filled states can be too high.", "The remaining notes are on the crystal's structure and ground state.", "Nearly all the compounds of Am from which the hull is built are copies of like elements' compounds, so a missing competing phase is likelier than usual.", "A partly filled 5f shell has several states in r²SCAN, and a calculation can end in one that is up to 0.1 eV per atom above the lowest, with another gap and another ranking of the magnetic orders. In our tests against measurement, r²SCAN bound trivalent americium too weakly, by about 0.8 eV for each Am atom, and tetravalent by 0.4. So it can make americium divalent where it really isn't.", "The ground state's moments on americium are the spins alone, without the orbital moments that spin–orbit coupling brings. In trivalent americium, the usual kind, the orbital moment cancels the spin, so americium may really have no moment.", "r²SCAN puts the filled 5f levels of americium too high and the empty ones too low, so the real gap may be much wider than r²SCAN's.", "The ground state's two gaps alone don't show whether spin–orbit coupling has inverted the bands.", "With spin–orbit coupling a gap in r²SCAN is usually too narrow, unless the bands are inverted, so it needn't be nearer the real one than the gap without.", "r²SCAN can choose the wrong magnetic order, or give one to a crystal that really has none."], "structure": {"cell": {"a": 12.866, "b": 5.753, "c": 5.754}, "sites": [["Am", "8d", 0.159, 0, 0], ["O", "8e", 0.25, 0.2491, 0.25], ["S", "8f", 0, 0.1287, 0.6288]], "relaxed_in": "r²SCAN", "starting_structure": "a guess, made by putting other elements into another crystal's structure, with its cell estimated from like compounds, by learned potentials and a fit to DFT's volumes"}, "values": {"filled_shells": {"Am 6d": {"electrons_per_atom": 1.4, "centre_eV": -4.06, "lower_mark_eV": -7.4, "upper_mark_eV": -1.6}, "Am 5f": {"electrons_per_atom": 6.3, "centre_eV": -0.73, "lower_mark_eV": -2.3, "upper_mark_eV": -0.2}, "O 2p": {"electrons_per_atom": 4.7, "centre_eV": -3.73, "lower_mark_eV": -4.7, "upper_mark_eV": -2.2}, "S 3p": {"electrons_per_atom": 4.2, "centre_eV": -3.68, "lower_mark_eV": -6.1, "upper_mark_eV": -1.4}}, "shares_within_0.3_eV_of_the_valence_band_top_percent": {"Am 5f": 83, "O 2p": 8, "S 3p": 6, "Am 6d": 2, "the rest": 1}, "shares_within_0.3_eV_of_the_conduction_band_bottom_percent": {"Am 5f": 81, "S 3p": 8, "O 2p": 5, "Am 6d": 3, "the rest": 3}, "shares_of_the_highest_filled_state_percent": {"Am 5f": 76, "O 2p": 14, "S 3p": 7, "Am 6d": 2, "the rest": 1}, "shares_of_the_lowest_empty_state_percent": {"Am 5f": 82, "S 3p": 7, "O 2p": 5, "Am 6d": 2, "the rest": 4}}, "ground_state": {"method": "r²SCAN", "program": "our DFT code", "energy_above_hull_meV_per_atom": 6, "magnetic_order": "antiferromagnetic"}, "run_times": {"this_property": ["Our DFT code, r²SCAN single point with density of states (12 atoms, 180 k-points, 1,210-point k-mesh for the density of states, spin-polarised): 2.5 min on 16 vCPUs (Intel Xeon)."]}}